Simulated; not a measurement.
{"property": "energy of a planar fault", "host": "ZnSe", "host_structure": "zinc-blende", "fault": "intrinsic stacking fault on (1 1 1)", "condition": "+3% of normal strain", "series": ["The intrinsic stacking fault on (1 1 1) in zinc-blende ZnSe, by normal strain"], "definition": "The energy is the excess over the perfect crystal, for each unit of the fault's area. The strain lies along the normal, with the plane's lattice held. Every functional's energy is at r²SCAN's constant normal stress, and counts the work done against that, which is most of the strain's effect, so their agreement on it says little.", "method": "r²SCAN, with plane waves and PAW, in a periodic cell of 28 atoms with no vacuum, and one fault in its 47 Å. The stacking defines the structure, so none was searched for. The atoms and the cell relaxed along the normal, keeping the threefold symmetry. The plane waves faded out smoothly about a cutoff of 450 eV, with Gaussian smearing of 0.01 eV, and energies are taken to zero width. It was relaxed on 7×7×1 k-points, and its energy is on 12×12×1. The DFT code's search for lower electronic states ran on each final structure, and included magnetic ones. HSE06, PBEsol and LDA repeated it as single points on r²SCAN's structures, at 300, 300 and 300 eV. The structures were scaled by 0.994 for PBEsol and 0.983 for LDA, which brings the pure host to that functional's own volume. HSE06 took the coarser mesh, and its energies add r²SCAN's change from that to the finer one. TASK gave band edges alone. There is no spin–orbit coupling, and no vibration or temperature. Neighbours are listed out to 2.99 Å, or to 1.22 times the nearest one's distance if that is more.", "known_errors": "Against measured intrinsic, I2 and single Shockley faults in 20 semiconductors, the median error was 10% (6 mJ/m²) in r²SCAN, 11% in HSE06, 18% in PBEsol and 29% in LDA. r²SCAN missed by a factor of 1.7 to 4.6 in ZnO, where it was low, and in GaN, InN, BeO, ZnS and ZnSe, where it was high. Other stackings' energies weren't checked. Cells half as long again moved 14 faults' energies by 1.2 mJ/m² (0.5%) on average, and at most by 9 (2.5%). The effect of strain or of carriers hasn't been checked against measurements.", "fault_energy_mJ_per_m2": {"r2SCAN": 12.3, "HSE06": 8.7, "PBEsol": 13.5, "LDA": 16.2}, "agreement": "The methods agree on the sign. They span 7.5, or 59% of their mean size.", "band_edges": {"about": "These are one-electron levels of the repeated cell, with no exciton. Each shift is from the perfect crystal's edge, aligned by the atoms' potentials midway between faults, and a narrowing over the gap means that the bands overlap. r²SCAN looked for the edges at the crystal's valleys and along lines of the plane's zone, and the other functionals took its best k-points, which are in the cell's first two reciprocal vectors. A share is a level's within 4 Å of a fault's middle, where 21% of the atoms lie. A level that the fault binds weakly or repels depends on the faults' spacing, and on the field that their steps of potential leave between them. A shift away from the gap comes from the repetition, and a lone fault has none. Against 12 measured falls of an exciton's energy at stacking faults, HSE06's narrowing had a median error of 23% (0.03 eV). It was within 15% for six of seven faults in 4H-SiC and 78% too large for the (4,1) fault, and 31 to 52% too small in GaN, ZnO and GaAs. Other boundaries' levels weren't checked. Cells half as long again moved five narrowings by 0.02 eV (14%) on average, and more than doubled 3C-SiC's, which is polar.", "HSE06": {"perfect_gap_eV": 2.215, "narrowing_eV": -0.001, "last_filled_level": {"shift_eV": 0.005, "share_near_a_fault": 0.31, "k_in_the_plane": [0.0, 0.0]}, "first_empty_level": {"shift_eV": 0.006, "share_near_a_fault": 0.19, "k_in_the_plane": [0.0, 0.0]}}, "r2SCAN": {"perfect_gap_eV": 1.679, "narrowing_eV": -0.003, "last_filled_level": {"shift_eV": 0.004, "share_near_a_fault": 0.3, "k_in_the_plane": [0.0, 0.0]}, "first_empty_level": {"shift_eV": 0.007, "share_near_a_fault": 0.19, "k_in_the_plane": [0.0, 0.0]}}, "TASK": {"perfect_gap_eV": 2.736, "narrowing_eV": -0.004, "last_filled_level": {"shift_eV": 0.004, "share_near_a_fault": 0.28, "k_in_the_plane": [0.0, 0.0]}, "first_empty_level": {"shift_eV": 0.008, "share_near_a_fault": 0.19, "k_in_the_plane": [0.0, 0.0]}}, "agreement_on_the_narrowing": "Every method is within 0.01 of zero."}, "rise_in_an_electron's_potential_energy_across_the_fault_towards_the_cation_face_eV": {"r2SCAN": 0.01, "HSE06": 0.015, "PBEsol": 0.006, "LDA": 0.0}, "at_the_fault_r2SCAN": {"energy_for_each_cell_of_the_plane_meV": 10.7, "area_of_that_cell_ang2": 13.9, "on_the_coarser_mesh_mJ_per_m2": 12.2, "expansion_along_the_normal_ang": 0.017, "layers_by_cubic_or_hexagonal_stacking": "cccccchhcccccc", "nearest_inequivalent_atoms": [{"element": "Se", "height_ang": -3.82, "stacking": "cubic", "neighbours_ang": "3 Zn at 2.473, 1 Zn at 2.498", "bader_charge_e": -0.84}, {"element": "Zn", "height_ang": -2.94, "stacking": "hexagonal", "neighbours_ang": "3 Se at 2.473, 1 Se at 2.504", "bader_charge_e": 0.84}, {"element": "Se", "height_ang": -0.44, "stacking": "hexagonal", "neighbours_ang": "3 Zn at 2.474, 1 Zn at 2.504", "bader_charge_e": -0.85}, {"element": "Zn", "height_ang": 0.44, "stacking": "hexagonal", "neighbours_ang": "3 Se at 2.474, 1 Se at 2.503", "bader_charge_e": 0.84}, {"element": "Se", "height_ang": 2.94, "stacking": "hexagonal", "neighbours_ang": "3 Zn at 2.472, 1 Zn at 2.503", "bader_charge_e": -0.84}, {"element": "Zn", "height_ang": 3.81, "stacking": "cubic", "neighbours_ang": "3 Se at 2.472, 1 Se at 2.498", "bader_charge_e": 0.84}]}, "perfect_crystal_r2SCAN": {"space_group": "F-43m (216)", "unstrained_cell_to_which_the_indices_refer": {"a_ang": 5.667, "b_ang": 5.667, "c_ang": 5.667, "alpha": 90.0, "beta": 90.0, "gamma": 90.0}, "bulk_modulus_at_fixed_shape_and_sites_GPa": 65, "unstrained_gap_eV": 1.88, "stress_xx_yy_zz_GPa_tension_positive": [1.0, 1.0, 3.4], "atoms": [{"element": "Se", "neighbours_ang": "3 Zn at 2.472, 1 Zn at 2.499", "bader_charge_e": -0.84}, {"element": "Zn", "neighbours_ang": "3 Se at 2.472, 1 Se at 2.499", "bader_charge_e": 0.84}]}, "structure_r2SCAN": {"space_group": "P3m1 (156)", "cell_ang": [[4.007, 0.0, 0.0], [2.003, 3.47, 0.0], [0.0, 0.0, 47.194]], "atoms_ang": ["Zn 0.000 0.000 -0.009", "Se 0.000 0.000 2.490", "Zn 4.007 2.313 3.361", "Se 4.007 2.313 5.860", "Zn 2.003 1.157 6.731", "Se 2.003 1.157 9.230", "Zn 0.000 0.000 10.101", "Se 0.000 0.000 12.599", "Zn 4.007 2.313 13.471", "Se 4.007 2.313 15.969", "Zn 2.003 1.157 16.840", "Se 2.003 1.157 19.339", "Zn 0.000 0.000 20.213", "Se 0.000 0.000 22.717", "Zn 2.003 1.157 23.592", "Se 2.003 1.157 26.095", "Zn 0.000 0.000 26.967", "Se 0.000 0.000 29.465", "Zn 4.007 2.313 30.336", "Se 4.007 2.313 32.835", "Zn 2.003 1.157 33.706", "Se 2.003 1.157 36.204", "Zn 0.000 0.000 37.076", "Se 0.000 0.000 39.574", "Zn 4.007 2.313 40.445", "Se 4.007 2.313 42.944", "Zn 2.003 1.157 43.815", "Se 2.003 1.157 46.314"]}, "run_times": ["r²SCAN relaxation of the perfect crystal, in the DFT code (2 atoms): 9 s on 8 vCPUs (AMD EPYC).", "r²SCAN relaxation of a fault, with single points of it and of the perfect crystal, in the DFT code (28 atoms): 510 s on 16 vCPUs (Intel Xeon Platinum 8259CL).", "HSE06 single points on r²SCAN's structures, in the DFT code (28 atoms): 424 s on 16 vCPUs (AMD EPYC).", "PBEsol search for the perfect crystal's volume, in the DFT code (2 atoms): 4 s on 8 vCPUs (AMD EPYC).", "PBEsol single points on r²SCAN's structures, in the DFT code (28 atoms): 141 s on 16 vCPUs (Intel Xeon).", "LDA search for the perfect crystal's volume, in the DFT code (2 atoms): 4 s on 8 vCPUs (AMD EPYC).", "LDA single points on r²SCAN's structures, in the DFT code (28 atoms): 77 s on 16 vCPUs (AMD EPYC).", "TASK single points on r²SCAN's structures, in the DFT code (28 atoms): 274 s on 16 vCPUs (Intel Xeon)."]}